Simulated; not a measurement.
{"formula": "CrRh6In5", "space_group": "Cmmm", "property": "Bader charges", "method": {"name": "r²SCAN, with Bader's analysis of the density", "program": "our DFT code", "known_error": "In our tests on over 100 crystals, our DFT code's and VASP's mean charges of an element differed by 0.01 e in the median, and by about 0.3 e at most, in perchlorates, where our DFT code's match a calculation with all the electrons."}, "notes": ["A Bader charge is not an oxidation state: in a salt it's usually smaller, and in an alloy it also counts how the atoms share the space.", "Our own script averages the atoms' charges, and gives any maximum of the density on a bond between two like atoms of a non-metal or metalloid to those atoms.", "Electrons between the atoms, as in an electride, count as an atom's unless the density has a maximum there.", "The remaining notes are on the crystal's structure and ground state.", "r²SCAN can give a metal moments that are too large, or that the real one lacks, and can choose the wrong order."], "structure": {"cell": {"a": 4.499, "b": 13.515, "c": 6.341}, "sites": [["Cr", "2a", 0, 0, 0], ["Rh", "4l", 0, 0.5, 0.248], ["Rh", "8n", 0, 0.1664, 0.2482], ["In", "2d", 0, 0, 0.5], ["In", "4i", 0, 0.3373, 0], ["In", "4j", 0, 0.3336, 0.5]], "relaxed_in": "r²SCAN", "starting_structure": "a calculated one from the Alexandria database"}, "values": {"mean_charges_e": {"Cr": 0.9, "Rh": -0.71, "In": 0.68}, "mean_basin_volumes_Å3": {"Cr": 11.2, "Rh": 18.0, "In": 14.7}}, "ground_state": {"method": "r²SCAN", "program": "our DFT code", "energy_above_hull_meV_per_atom": 0, "magnetic_order": "antiferromagnetic"}, "run_times": {"this_property": ["Our DFT code, r²SCAN single point with Bader charges (24 atoms, 288 k-points, spin-polarised): 72 s on 16 vCPUs (AMD EPYC)."]}}